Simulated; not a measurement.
{"formula": "Ba4BiPO", "space_group": "I4mm", "property": "Seebeck coefficient against doping and temperature", "of": {"carriers": "electrons"}, "method": {"name": "Boltzmann equation at a constant relaxation time, on HSE06's bands with spin–orbit coupling, as our own script fitted them to its levels and r²SCAN's", "program": "The DFT code and BoltzTraP2 26.3.1", "known_error": "In our tests on 16 doped crystals with gaps under 1 eV in r²SCAN, it missed 66 measured coefficients by 20 μV/K in the median, and nine in ten by under 70. Our checks add no k-points between the lines that a note describes, so a value can occasionally be off by several times what they show, above all where many bands cross near an edge, as in a supercell."}, "notes": ["Each mass is that of one parabolic band with as many electrons and the same conductivity or Seebeck coefficient. Those are of the electrons alone, and count the undoped crystal's own among them.", "The values without an axis are for grains of all orientations side by side.", "While one sign of carrier conducts, the coefficient depends on how the relaxation time changes with energy, and not on its length. The second set of values has scattering in proportion to the density of states, which in doped crystals missed measurements by more, nearly always falling short, and sometimes had the wrong sign.", "The highest power factor is sought among the dopings of 10¹⁷ to 10²¹ per cm³ that give the coefficient the carriers' own sign, and leave the Fermi level within 0.5 eV of the gap.", "Doping only moves the Fermi level in the static crystal's bands, which is crude at 10²¹ per cm³. Phonon drag and polarons are left out, and whether the crystal can be so doped or so heated isn't calculated.", "The remaining notes are on the crystal's structure and ground state.", "The ground state's two gaps alone don't show whether spin–orbit coupling has inverted the bands.", "Without spin–orbit coupling, the gap in r²SCAN+rVV10 of a compound of Pb, Bi or Po can be far wider than the real one, as it is in PbTe and Bi₂Te₃.", "With spin–orbit coupling a gap in r²SCAN+rVV10 is usually too narrow, unless the bands are inverted, so it needn't be nearer the real one than the gap without."], "caution": "Some of these results are doubtful; see the notes after them.", "values": {"net_doping_per_cm3": [1e+18, 1e+19, 1e+20, 1e+21], "seebeck_coefficient_microvolt_per_K": {"300 K": [-343, -160, -53, null], "600 K": [-440, -249, -101, null], "900 K": [-369, -309, -144, null]}, "seebeck_coefficient_with_scattering_by_density_of_states_microvolt_per_K": {"300 K": [-289, -112, -10, null], "600 K": [-375, -184, -34, null], "900 K": [-339, -234, -65, null]}, "seebeck_coefficient_by_axis_microvolt_per_K": {"a": {"300 K": [-342, -160, -54, null], "600 K": [-441, -251, -104, null], "900 K": [-366, -312, -148, null]}, "c": {"300 K": [-347, -165, -36, null], "600 K": [-431, -237, -57, null], "900 K": [-407, -277, -92, null]}}, "conductivity_over_relaxation_time_1e18_per_ohm_m_s": {"300 K": [0.1, 0.98, 7.0, null], "600 K": [0.087, 0.84, 6.5, null], "900 K": [0.094, 0.71, 5.8, null]}, "conductivity_over_relaxation_time_by_axis_1e18_per_ohm_m_s": {"a": {"300 K": [0.14, 1.3, 9.6, null], "600 K": [0.12, 1.1, 9.0, null], "900 K": [0.13, 0.97, 8.1, null]}, "c": {"300 K": [0.029, 0.28, 1.9, null], "600 K": [0.024, 0.23, 1.6, null], "900 K": [0.022, 0.18, 1.2, null]}}, "undoped_seebeck_coefficient_microvolt_per_K": {"300 K": -39, "600 K": -42, "900 K": -45}, "undoped_seebeck_coefficient_with_scattering_by_density_of_states_microvolt_per_K": {"300 K": -216, "600 K": -159, "900 K": -126}, "undoped_seebeck_coefficient_by_axis_microvolt_per_K": {"a": {"300 K": -10, "600 K": -21, "900 K": -32}, "c": {"300 K": -392, "600 K": -308, "900 K": -248}}, "undoped_conductivity_over_relaxation_time_1e18_per_ohm_m_s": {"300 K": 1.6e-06, "600 K": 0.0035, "900 K": 0.058}, "undoped_conductivity_over_relaxation_time_by_axis_1e18_per_ohm_m_s": {"a": {"300 K": 2.3e-06, "600 K": 0.0049, "900 K": 0.081}, "c": {"300 K": 3.6e-07, "600 K": 0.00075, "900 K": 0.011}}, "undoped_carriers_of_each_sign_per_cm3": {"300 K": 8200000000000.0, "600 K": 2.2e+16, "900 K": 4.4e+17}, "fermi_level_above_the_conduction_band_bottom_eV": {"300 K": [-0.04, 0.04, 0.2, null], "600 K": [-0.14, -0.01, 0.18, null], "900 K": [-0.25, -0.08, 0.15, null]}, "conductivity_mass_in_electron_masses": {"300 K": [0.27, 0.29, 0.4, null], "600 K": [0.32, 0.34, 0.43, null], "900 K": [0.39, 0.4, 0.49, null]}, "seebeck_mass_in_electron_masses": {"300 K": [0.31, 0.31, 0.38, null], "600 K": [0.33, 0.34, 0.39, null], "900 K": [0.37, 0.37, 0.41, null]}, "highest_power_factor_over_relaxation_time_1e10_W_per_m_K2_s": {"300 K": 2.6, "600 K": 6.8, "900 K": null}, "doping_at_that_power_factor_per_cm3": {"300 K": 1e+19, "600 K": 5e+19, "900 K": null}, "seebeck_coefficient_at_that_power_factor_microvolt_per_K": {"300 K": -140, "600 K": -134, "900 K": null}, "gap_of_these_bands_eV": 0.69}, "structure": {"cell": {"a": 5.148, "c": 18.263}, "sites": [["Ba", "2a", 0, 0, 0], ["Ba", "2a", 0, 0, 0.3603], ["Ba", "4b", 0, 0.5, 0.1601], ["Bi", "2a", 0, 0, 0.8055], ["P", "2a", 0, 0, 0.536], ["O", "2a", 0, 0, 0.1389]], "relaxed_in": "r²SCAN+rVV10", "starting_structure": "a calculated one from the Open Quantum Materials Database"}, "ground_state": {"method": "r²SCAN+rVV10", "program": "dft", "energy_above_hull_meV_per_atom": 2, "magnetic_order": "none"}, "notes_on_the_results": {"notes": ["The bands are r²SCAN's, corrected by a fit to HSE06's own levels at 51 k-points. Near the edges the fit misses a point that is left out of it by about 8 meV, on average.", "The bands have a gap of 0.69 eV, against a gap of 0.51 eV in r²SCAN with spin–orbit coupling.", "Within 0.3 eV of their bottom, the conduction bands have minima at the zone-boundary point k = (0, 0, 1) (one valley). Here k is in the reciprocal axes of the conventional cell. Valleys with a barrier of under 15 meV between them count as one. Where two bands cross, the interpolation can make the crossing look like a valley.", "The sums count the calculated bands' states within 1.2 eV of the band edges, with BoltzTraP2's limit on the Fermi function's argument (fd._FD_XMAX) set to 60. For the second set, our script finds the mean squared velocity at each energy in bins of 0.005 meV, on up to eight randomly shifted k-meshes.", "BoltzTraP2 interpolated the bands from 152 k-points that symmetry leaves distinct, and misses further points near the edges by about 1 meV. The crystal's lattice planes lie up to 9.1 Å apart, so each k-point near a band edge was put on a line of 12 across the zone, at right angles to those planes. As a check, the sums were repeated with lines of half as many, and with a Fourier series that is smoother from one line to the next, each time with other random shifts. That changes the given tables of Seebeck coefficients and conductivities by 1% or less, with a coefficient's size taken as at least 86 μV/K and at most 500. Any that it changes by over 5%, or doesn't give, is null, as is an axis's coefficient wherever its conductivity is. So is any mass or power factor that rests on one, or itself changes by over 10%, or whose best doping isn't settled.", "The undoped crystal's own electrons and holes change the coefficient by 10 μV/K or more up to 10¹⁸ per cm³ at 900 K, and the second set's often at heavier doping and lower temperature too. Those values hang on the gap, and on giving electrons and holes the same relaxation time.", "The undoped values hang on the gap, and the coefficient above all on the assumption that electrons and holes have the same relaxation time. At 300 and 600 K they hold only for a perfect crystal, since a real one's defects can outnumber so few carriers.", "A null Seebeck coefficient at one doping is where the Fermi level would lie over 0.5 eV beyond the gap, which wasn't calculated."]}, "run_times": {"this_property": ["r²SCAN single point, 2 runs (7 atoms): 9 s (75 k-points) and 12 s (147 k-points) on 4 vCPUs (AMD EPYC).", "r²SCAN single point with band energies, 2 runs (7 atoms, 100 k-points): 10 s (bands at 3 k-points) and 18 s (bands at 61 k-points) on 4 vCPUs (AMD EPYC).", "r²SCAN+SOC single point with band energies, 3 runs (7 atoms, 72 k-points): from 10 s (bands at 20 k-points) to 18 s (bands at 43 k-points) on 16 vCPUs (AMD EPYC), summing to 42 s.", "r²SCAN+SOC single point with band energies, 2 runs (7 atoms, 72 k-points): 14 s (bands at 7 k-points) and 16 s (bands at 6 k-points) on 4 vCPUs (AMD EPYC).", "Gaussian-process model of a hybrid's correction to the bands, 3 runs: 1 to 2 s each on 4 vCPUs (AMD EPYC), summing to 5 s.", "HSE06+SOC single point with band energies, 2 runs (7 atoms, 25 k-points, light settings): 1.7 min (bands at 20 k-points) and 2.0 min (bands at 25 k-points) on 16 vCPUs (AMD EPYC).", "r²SCAN+SOC single point with band energies (7 atoms, 72 k-points, bands at 84 k-points): 32 s on 16 vCPUs (Intel Xeon).", "BoltzTraP2, band interpolation and Boltzmann transport, 3 runs (7 atoms, 18 bands): from 20 s to 27 s (both of those: 152 irreducible k-points) on 4 vCPUs (AMD EPYC), summing to 71 s.", "BoltzTraP2, band interpolation and search for valleys (7 atoms, 18 bands, 74 irreducible k-points): 5 s on 4 vCPUs (AMD EPYC).", "Together these used 90 vCPU-minutes."]}}